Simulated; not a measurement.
{"formula": "MoCrFe4", "space_group": "F-43m", "property": "Bader charges", "method": {"name": "r²SCAN, with Bader's analysis of the density", "program": "our DFT code", "known_error": "In our tests on over 100 crystals, our DFT code's and VASP's mean charges of an element differed by 0.01 e in the median, and by about 0.3 e at most, in perchlorates, where our DFT code's match a calculation with all the electrons."}, "notes": ["A Bader charge is not an oxidation state: in a salt it's usually smaller, and in an alloy it also counts how the atoms share the space.", "Our own script averages the atoms' charges, and gives any maximum of the density on a bond between two like atoms of a non-metal or metalloid to those atoms.", "Electrons between the atoms, as in an electride, count as an atom's unless the density has a maximum there.", "The remaining notes are on the crystal's structure and ground state.", "r²SCAN puts the magnetic metals Cr, Fe and Co too low in energy beside many of their compounds, so one that has been made can seem unstable, most of all where that element is among its competing phases.", "r²SCAN can give a metal moments that are too large, or that the real one lacks, and can choose the wrong order."], "structure": {"cell": {"a": 6.748}, "sites": [["Mo", "4a", 0, 0, 0], ["Cr", "4c", 0.25, 0.25, 0.25], ["Fe", "16e", 0.6245, 0.6245, 0.6245]], "relaxed_in": "r²SCAN", "starting_structure": "a calculated one from the Alexandria database"}, "values": {"mean_charges_e": {"Mo": 0.27, "Cr": 0.6, "Fe": -0.22}, "mean_basin_volumes_Å3": {"Mo": 16.4, "Cr": 11.9, "Fe": 12.1}}, "ground_state": {"method": "r²SCAN", "program": "our DFT code", "energy_above_hull_meV_per_atom": 203, "magnetic_order": "ferrimagnetic"}, "run_times": {"this_property": ["Our DFT code, r²SCAN single point with Bader charges (6 atoms, 11×11×11 k-mesh, spin-polarised): 90 s on 4 vCPUs (Intel Xeon)."]}}